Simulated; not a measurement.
{"formula": "RbTl2VBr8", "space_group": "P2/m", "property": "a calculation that gave no result", "of": {"calculation": "an absorption spectrum", "settings": {"gap": "HSE06", "wavelength": 589, "thickness": 500}}, "method": {"name": "an absorption spectrum, for the crystal as relaxed in r²SCAN+rVV10", "program": "dft"}, "notes": ["The remaining notes are on the crystal's structure and ground state.", "Without a U, the gap in r²SCAN+rVV10 of a compound with moments on an open d shell can be several times too narrow.", "r²SCAN+rVV10 can choose the wrong magnetic order, or give one to a crystal that really has none."], "caution": "The crystal's structure or ground state is in some doubt; see the notes after the results.", "structure": {"cell": {"a": 6.319, "b": 9.258, "c": 7.14, "beta": 112.88}, "sites": [["Rb", "1a", 0, 0, 0], ["Tl", "2k", 0, 0.2504, 0.5], ["V", "1b", 0, 0.5, 0], ["Br", "2m", 0.3045, 0, 0.6919], ["Br", "2n", 0.2377, 0.5, 0.7884], ["Br", "4o", 0.2561, 0.3107, 0.2252]], "relaxed_in": "r²SCAN+rVV10", "starting_structure": "a calculated one from the Alexandria database"}, "ground_state": {"method": "r²SCAN+rVV10", "program": "dft", "energy_above_hull_meV_per_atom": 79, "magnetic_order": "antiferromagnetic", "kind_of_order_is_decided_in_this_method": false}, "notes_on_the_results": {"notes": ["The electrons settled in another state when the spectrum was calculated.", "The remaining notes are on the crystal's structure and ground state.", "The crystal's strongest bonds, judged by their lengths, formed layers before its relaxation, and now form a three-dimensional network."]}, "run_times": {"this_calculation": ["r²SCAN+rVV10 single point with independent-particle optics (24 atoms, 144 k-points, 1 k-point for the optics, 42 empty bands, spin-polarised): 90 s on 16 vCPUs (AMD EPYC)."]}}